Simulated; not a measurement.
{"formula": "ZnRh2O4", "space_group": "Fd-3m", "property": "large polarons", "method": {"name": "r²SCAN, by Fröhlich's model and Feynman's solution of it, from the band masses, the Born charges and the vibrations at Γ", "program": "dft", "known_error": "In our tests on six simple semiconductors and halides, the electrons' coupling lay within 20% of the value that follows from measurements in five (listed by Devreese, arXiv:cond-mat/0004497) and was half of it in CuCl (whose measured phonon we took from memory), and holes, edges of d or f bands and compounds of Pb, Bi or Po weren't tested."}, "notes": ["Masses are in electron masses, at the polar phonons' energy from each band edge, and α is the Fröhlich coupling. The model leaves out short-range forces, which can trap a carrier whatever its α.", "Here k is in the reciprocal vectors of the cell that is given.", "The remaining notes are on the crystal's structure and ground state.", "The gap of an oxide of Zn, Cd, In or tetravalent Sn in r²SCAN is often half the real one."], "caution": "Some of these results are doubtful; see the notes after them.", "structure": {"origin_choice": 2, "cell": {"a": 8.52}, "sites": [["Zn", "8a", 0.125, 0.125, 0.125], ["Rh", "16d", 0.5, 0.5, 0.5], ["O", "32e", 0.2599, 0.2599, 0.2599]], "relaxed_in": "r²SCAN", "starting_structure": "a measured one from the Crystallography Open Database"}, "values": {"electron_frohlich_coupling": 0.569, "electron_polaron_binding_meV": 36, "electron_polaron_mass_m_e": 0.72, "hole_frohlich_coupling": 1.17, "hole_polaron_binding_meV": 74, "hole_polaron_mass_m_e": 3.7, "mean_longitudinal_polar_phonon_meV": 62}, "ground_state": {"method": "r²SCAN", "program": "dft", "energy_above_hull_meV_per_atom": 0, "magnetic_order": "none"}, "notes_on_the_results": {"notes": ["ε∞ is 7.19 and ε₀ is 11.0, and 1/ε∞ − 1/ε₀, as a mean over directions, is 0.0484. The longitudinal polar modes that screen most lie between 23 and 78 meV. One mean stands for them only roughly.", "Electrons, at a point near k = (0.9, 0, 0): the conductivity mass is 0.65, and α uses ⟨√m⟩² = 0.60. Summed over the polar modes, α is 0.57, and with a mean phonon of 62 meV the length √(ħ/2mω) is 10.1 Å. The polaron is bound by 35.6 meV, and its mass is 0.72.", "Holes, at X: the conductivity mass is 3.0, and α uses ⟨√m⟩² = 2.5, over 2 bands. Summed over the polar modes, α is 1.17, and with a mean phonon of 62 meV the length √(ħ/2mω) is 4.9 Å. The polaron is bound by 73.9 meV, and its mass is 3.7. So heavy a carrier, with so short a length, may really be a small polaron, which this model doesn't describe.", "Each band within 0.12 eV of an edge is calculated out to 0.4 Å⁻¹ from it, and interpolated smoothly between the calculated directions. The conductivity mass is from the carriers' mean squared speed in those bands, by Boltzmann's weights. Their kT is set to two fifths of the phonons' energy, so that a parabolic band's current would be carried at that energy.", "For the coupling and the range of masses, a band is taken as a parabola in each direction, which understates α and the polaron's mass where it flattens further out. Where it doesn't reach the phonons' energy, the parabola is fitted where it comes nearest to that, and is rough. In the coupling, a split-off band counts by its Boltzmann factor at 300 K, or is left out if it's over 0.04 eV away and flat in some direction. A polaron's mass is the conductivity mass times the factor that Feynman's whole solution gives for the ellipsoid that best fits its band.", "With so narrow a calculated gap, ε∞ and a light band's mass can be far off, and the polarons' values with them."]}, "run_times": {"this_property": ["r²SCAN DFPT Γ-point phonons, permittivity and Born charges with their ground state (14 atoms, 5×5×5 k-mesh, 6×6×6 k-mesh for the field's response in a reduced basis): 4.4 min on 16 vCPUs (AMD EPYC).", "r²SCAN single point with band energies, 3 runs (14 atoms, 4×4×4 k-mesh): from 4 s (bands at 1 k-point) to 9 s (bands at 56 k-points) on 4 vCPUs (AMD EPYC), summing to 18 s.", "Together these used 72 vCPU-minutes."]}}